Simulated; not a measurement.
{"formula": "C19H17NaO19Zn3", "space_group": "P1", "property": "spin–orbit splittings at the band edges", "method": {"name": "r²SCAN with spin–orbit coupling", "program": "dft", "known_error": "In our tests on 11 semiconductors with no atom heavier than tellurium, r²SCAN's split-off energies were typically 5% under the measured ones (in Carrier and Wei, arXiv:cond-mat/0403409), while its gaps are usually too narrow, and its spin splittings have had only one test against measurement (Sakano et al., arXiv:1205.3005)."}, "notes": ["The bands, and so the gap, were made self-consistent with spin–orbit coupling, with no atom moved.", "Coordinates of k are in the reciprocal axes of the conventional cell.", "The remaining notes are on the crystal's structure and ground state.", "The gap in r²SCAN+rVV10 is typically 20 to 30% too narrow, by our tests."], "structure": {"cell": {"a": 7.628, "b": 9.357, "c": 9.714, "alpha": 61.25, "beta": 70.83, "gamma": 79.39}, "sites": [["Na", "1a", -0.0013, -0.0005, 0.0017], ["Zn", "1a", 0.2435, 0.3096, 0.8542], ["Zn", "1a", 0.4752, 0.5108, 0.4943], ["Zn", "1a", 0.7289, 0.7114, 0.1339], ["H", "1a", 0.0384, 0.6478, 0.1925], ["H", "1a", 0.0797, 0.6605, 0.0126], ["H", "1a", 0.1432, 0.4992, 0.4191], ["H", "1a", 0.1686, 0.781, 0.4266], ["H", "1a", 0.2392, 0.885, 0.7882], ["H", "1a", 0.2873, 0.2662, 0.3008], ["H", "1a", 0.3587, 0.5321, 0.0046], ["H", "1a", 0.3456, 0.7843, 0.2094], ["H", "1a", 0.3991, 0.6228, 0.1881], ["H", "1a", 0.5399, 0.6048, -0.0192], ["H", "1a", 0.6134, 0.2864, 0.9163], ["H", "1a", 0.6912, 0.7455, 0.6782], ["H", "1a", 0.7147, 0.1432, 0.2042], ["H", "1a", 0.7905, 0.2269, 0.5778], ["H", "1a", 0.9048, 0.3366, 1.0098], ["H", "1a", 0.9316, 0.52, 0.4793], ["H", "1a", 0.9102, 0.3383, 0.8423], ["C", "1a", 0.1972, 0.8673, 0.4602], ["C", "1a", 0.2051, 0.6372, 0.7298], ["C", "1a", 0.2047, 0.8143, 0.6189], ["C", "1a", 0.23, 0.0288, 0.3451], ["C", "1a", 0.2401, 0.0785, 0.1718], ["C", "1a", 0.2304, 0.9261, 0.6657], ["C", "1a", 0.2537, 0.0901, 0.5526], ["C", "1a", 0.2589, 0.1407, 0.3912], ["C", "1a", 0.2804, 0.2084, 0.6047], ["C", "1a", 0.6497, 0.3477, 0.7816], ["C", "1a", 0.6676, 0.8198, 0.3793], ["C", "1a", 0.7038, 0.9323, 0.4346], ["C", "1a", 0.7093, 0.8741, 0.5949], ["C", "1a", 0.7255, 0.0975, 0.3269], ["C", "1a", 0.7426, 0.9801, 0.6459], ["C", "1a", 0.7515, 0.2047, 0.3794], ["C", "1a", 0.7623, 0.3817, 0.266], ["C", "1a", 0.7549, 0.9207, 0.8156], ["C", "1a", 0.7638, 0.1454, 0.5378], ["O", "1a", 0.0168, 0.7143, 0.0825], ["O", "1a", 0.0384, 0.5682, 0.3853], ["O", "1a", 0.1961, 0.5827, 0.8772], ["O", "1a", 0.2216, 0.9732, 0.1328], ["O", "1a", 0.2217, 0.5404, 0.6664], ["O", "1a", 0.2442, 0.1616, 0.7561], ["O", "1a", 0.2686, 0.2283, 0.073], ["O", "1a", 0.3367, 0.3488, 0.4934], ["O", "1a", 0.4216, 0.6818, 0.2426], ["O", "1a", 0.4398, 0.533, 0.0632], ["O", "1a", 0.5218, 0.3534, 0.7212], ["O", "1a", 0.588, 0.6897, 0.4881], ["O", "1a", 0.7137, 0.4828, 0.3287], ["O", "1a", 0.7038, 0.7739, 0.9184], ["O", "1a", 0.7185, 0.8639, 0.2267], ["O", "1a", 0.806, 0.4045, 0.7012], ["O", "1a", 0.8157, 0.4337, 0.1158], ["O", "1a", 0.8126, 0.0111, 0.8507], ["O", "1a", 0.9606, 0.2807, 0.9394]], "relaxed_in": "r²SCAN+rVV10", "starting_structure": "a measured one from the Crystallography Open Database"}, "values": {"r²SCAN_gap_without_the_coupling_eV": 3.81, "r²SCAN_gap_with_the_coupling_eV": 3.81, "valence_top_at": "zone-boundary point k = (0.5, 0.5, 0)", "conduction_bottom_at": "zone-boundary point k = (0.5, 0, 0.5)", "valence_spin_splitting_meV": 0, "valence_spin_splitting_coefficient_α_eV_Å": "under 0.05", "conduction_spin_splitting_meV": 0, "conduction_spin_splitting_coefficient_α_eV_Å": "under 0.05"}, "ground_state": {"method": "r²SCAN+rVV10", "program": "dft", "energy_above_hull_meV_per_atom": 118, "magnetic_order": "none"}, "notes_on_the_results": {"notes": ["Without the coupling, neither edge is a threefold level that lies clear of the other bands, so no split-off energy is given.", "Spins at the valence edge: the band's two branches lie within 1 meV of each other. Near the zone-boundary point k = (0.5, 0.5, 0) they have no splitting that is linear in k, or one with a coefficient under 0.05 eV Å. The fit gives about 0.007, which is too small to be resolved here.", "Spins at the conduction edge: the band's two branches lie within 1 meV of each other. Near the zone-boundary point k = (0.5, 0, 0.5) they have no splitting that is linear in k, or one with a coefficient under 0.05 eV Å."]}, "run_times": {"this_property": ["r²SCAN single point, 2 runs (59 atoms): 18 s (3×3×3 k-mesh) and 39 s (80 k-points) on 16 vCPUs (AMD EPYC).", "r²SCAN single point with band energies, 2 runs (59 atoms, 3×3×3 k-mesh): 55 s (bands at 56 k-points) and 70 s (bands at 90 k-points) on 16 vCPUs (AMD EPYC).", "r²SCAN+SOC single point with band energies (59 atoms, 3×3×3 k-mesh, with a search for the band edges over many further k-points): 3.0 min on 16 vCPUs (AMD EPYC).", "Together these used 96 vCPU-minutes."]}}